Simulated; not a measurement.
{"formula": "MnInO3", "space_group": "P6_3/mmc", "property": "band gap", "method": {"name": "HSE06, without phonons or spin–orbit coupling", "program": "dft", "known_error": "In our tests on 44 magnetic insulators of 3d metals, HSE06 missed the measured gap, mostly an edge of absorption, by 0.7 eV on average, and was usually too wide."}, "notes": ["Whether the gap is direct is judged in the zone of the magnetic cell, which is twice as large as the crystal's primitive cell and folds its bands.", "HSE06 with spin–orbit coupling isn't set up here for magnets.", "Spin–orbit coupling, which is left out, may change this gap.", "The remaining notes are on the crystal's structure and ground state.", "Another structure of this formula, one from the Materials Project in space group P6_3cm, lies 6 meV per atom below the crystal.", "A real form can lie above another if it is made at high pressure or temperature. DFT can also misrank two forms, as r²SCAN puts rutile above anatase, and hcp Co above bcc.", "r²SCAN+U can choose the wrong magnetic order, or give one to a crystal that really has none."], "caution": "The crystal's structure or ground state is in some doubt; see the notes after the results.", "values": {"band_gap_eV": 2.01, "gap_type": "indirect", "least_direct_gap_eV": 2.25, "band_gap_with_spin_orbit_eV": null, "sizes_of_the_largest_moments_within_atomic_spheres_μB": {"Mn": 3.25}}, "measured": ["Measured on InMnO3 (P63cm): ordered moment 3.25 μB (for Mn, at 1.5 K, by neutron diffraction, on a powder).", "Measured on InMnO3 (hexagonal manganite, P63cm): ordered moment 3.25 μB (for Mn, 1.5 K, neutron powder diffraction)."], "structure": {"cell": {"a": 3.403, "c": 11.6}, "sites": [["Mn", "2c", "1/3", "2/3", 0.25], ["In", "2a", 0, 0, 0], ["O", "2b", 0, 0, 0.25], ["O", "4f", "1/3", "2/3", 0.0852]], "relaxed_in": "r²SCAN+U (U = 1.7 eV on Mn)", "starting_structure": "a calculated one from the Materials Project"}, "ground_state": {"method": "r²SCAN+U", "program": "dft", "energy_above_hull_meV_per_atom": 7, "band_gap_eV": 0.75, "magnetic_order": "antiferromagnetic", "kind_of_order_is_decided_in_this_method": false}, "notes_on_the_results": {"notes": ["The remaining notes are on the crystal's structure and ground state.", "The magnetic order is undecided, since the states that were compared may fill their orbitals differently.", "In rougher runs, whose k-points may differ, another magnetic order has nearly the lowest one's energy, and a gap in r²SCAN+U that is about 0.4 eV wider.", "In its magnetic order, a distortion strains the crystal by up to 0.6% and shifts atoms by up to 0.01 Å, which is averaged out in the structure that is given."]}, "run_times": {"this_property": ["HSE06 single point with band energies (20 atoms, 30 k-points, bands at 1 k-point, spin-polarised): 85 s on 16 vCPUs (AMD EPYC)."]}}